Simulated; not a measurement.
{"formula": "C10H12CuN8O", "space_group": "P-1", "property": "refractive index and optical absorption", "method": {"name": "r²SCAN+rVV10 by independent particles, moved to HSE06's gap, without excitons, local fields, phonons or spin–orbit coupling", "program": "dft", "known_error": "We have no test on magnets, and in our tests on 54 other crystals with direct gaps over 1.2 eV, it missed the refractive index measured below the gap by 3% on average."}, "notes": ["The onsets share the error of HSE06's gap. In our tests on nine magnetic oxides of copper, HSE06's gap was always wider than the measured one, by 1.4 eV on average.", "Coordinates of k are in the reciprocal axes of the conventional cell.", "The remaining notes are on the crystal's structure and ground state.", "r²SCAN makes azides too stable beside N₂. So an azide can seem stable though the real one would release energy by giving off N₂.", "r²SCAN binds monovalent Cu in oxides too weakly against divalent Cu and the metal, by about 0.1 eV for each Cu atom in our test against measurement. So it makes Cu₂O unstable against CuO and Cu, though the real one is stable.", "Without a U, the gap in r²SCAN+rVV10 of a compound with moments on an open d shell can be several times too narrow.", "r²SCAN+rVV10 can choose the wrong magnetic order, or give one to a crystal that really has none."], "caution": "Some of these results are doubtful; see the notes after them.", "structure": {"cell": {"a": 7.587, "b": 8.427, "c": 10.829, "alpha": 70.95, "beta": 84.2, "gamma": 73.79}, "sites": [["Cu", "2i", 0.1936, 0.2135, 0.447], ["C", "2i", 0.054, 0.6381, 0.7725], ["C", "2i", 0.0658, 0.1005, 0.1188], ["C", "2i", 0.0694, 0.753, 0.9445], ["C", "2i", 0.1367, 0.0924, 0.2344], ["C", "2i", 0.1309, 0.6204, 0.8885], ["C", "2i", 0.3002, 0.0946, 0.7217], ["C", "2i", 0.3671, 0.1008, 0.834], ["C", "2i", 0.3822, 0.3437, 0.5976], ["C", "2i", 0.4432, 0.2357, 0.8264], ["C", "2i", 0.4506, 0.3596, 0.7056], ["O", "2i", 0.2532, 0.9268, 0.5218], ["N", "2i", 0.0591, 0.711, 0.4799], ["N", "2i", 0.0775, 0.221, 0.2877], ["N", "2i", 0.0866, 0.6837, 0.3768], ["N", "2i", 0.1179, 0.6555, 0.2782], ["N", "2i", 0.3084, 0.2137, 0.6053], ["N", "2i", 0.422, 0.2534, 0.3452], ["N", "2i", 0.4299, 0.2891, 0.2285], ["N", "2i", 0.4411, 0.3235, 0.1164], ["H", "2i", 0.0957, 0.5383, 0.7252], ["H", "2i", 0.1167, -0.0082, 0.0811], ["H", "2i", 0.1247, 0.7394, 0.0371], ["H", "2i", 0.187, 0.8478, 0.5105], ["H", "2i", 0.2436, -0.018, 0.2869], ["H", "2i", 0.2363, 0.5046, 0.9353], ["H", "2i", 0.2377, -0.0067, 0.7228], ["H", "2i", 0.3688, 0.8554, 0.5668], ["H", "2i", 0.3591, 0.0003, 0.9252], ["H", "2i", 0.384, 0.4364, 0.5013], ["H", "2i", 0.4925, 0.2471, 0.9129], ["H", "2i", 0.5069, 0.4681, 0.6952]], "relaxed_in": "r²SCAN+rVV10", "starting_structure": "a measured one from the Crystallography Open Database"}, "values": {"refractive_index_at_long_wavelengths": 1.78, "electronic_permittivity": 3.17, "refractive_index_at_589_nm": 1.83, "refractive_index_at_589_nm_by_polarisation": {"at 5° from a": 1.66, "nearly perpendicular to the ac plane": 1.7, "at 4° from c": 2.09}, "birefringence_at_long_wavelengths": 0.393, "birefringence_at_589_nm": 0.429, "abbe_number": 22, "onset_of_direct_absorption_at_1_per_μm_eV": 3.23, "onset_above_band_gap_eV": 0.01, "onset_of_direct_absorption_at_10_per_μm_eV": 4.07, "direct_absorption_at_589_nm_per_μm": 0, "efficiency_of_an_ideal_solar_cell_0.5_μm_thick_by_direct_absorption_percent": 1.2}, "ground_state": {"method": "r²SCAN+rVV10", "program": "dft", "energy_above_hull_meV_per_atom": 299, "magnetic_order": "antiferromagnetic", "kind_of_order_is_decided_in_this_method": false}, "notes_on_the_results": {"notes": ["Every transition is moved up by 1.77 eV, which makes the least direct gap 3.23 eV, as in HSE06. That is also its band gap, to within 0.02 eV.", "The transition across r²SCAN+rVV10's least direct gap, at a point near k = (−0.25, 0.27, 0.53), is forbidden or nearly so: its Kane energy 2|p|²/m is under 0.01 eV. No transition at that point up to 3.0 eV higher has a mean Kane energy of 1 eV.", "Some polarisation reaches 1 per μm at 3.23 eV, but from 3.28 to 3.46 eV none does, and only at 4.48 eV do they all. The first polarisation lies nearly perpendicular to the ab plane and the last at 41° from b, 55° apart. In between, the strongest absorption falls back to 0.00 per μm, at 3.37 eV.", "Up to 10 eV, the mean ε₂, smoothed by 0.1 eV, has peaks of 2.4 at 4.1 eV, 6.1 at 6.9 eV, 5.3 at 7.5 eV and 0.87 at 9.4 eV.", "The shift exceeds the gap that it corrects, so the strength of the absorption near the edge is uncertain. Where that absorption is strong, the index is uncertain too, even at long wavelengths. In a magnet one shift for all transitions is crude, and those within an ion's own shell, which colour many such crystals, are missing. Local fields, which are strong in a molecule or a molecular ion, would lower the index most along its bonds, and can halve the birefringence, though they hardly changed a carbonate's.", "A weaker band lies below the main absorption, and the onset at 1 per μm may be either's.", "The remaining notes are on the crystal's structure and ground state.", "Its volume ends 7% smaller than in the measured structure from which it began. The calculation leaves out thermal and zero-point expansion.", "The magnetic order is undecided, since the lowest states are too close to rank with confidence.", "The gap depends on the order: in r²SCAN+rVV10 and on the same k-points, another state, with a net moment of 1.0 μB per formula unit, has a gap that is 0.05 eV narrower."]}, "run_times": {"this_property": ["HSE06 single point with band energies (64 atoms, 18 k-points, bands at 7 k-points, spin-polarised): 67 s on 32 vCPUs (AMD EPYC).", "r²SCAN+rVV10 single point with independent-particle optics (64 atoms, 75 k-points, 270 bands, k·p interpolation between the k-points, spin-polarised): 5.5 min on 16 vCPUs (Intel Xeon).", "r²SCAN+rVV10 single point with independent-particle optics (64 atoms, 75 k-points, 1 k-point for the optics, 77 empty bands, spin-polarised): 6.7 min on 16 vCPUs (Intel Xeon).", "Together these used 3.8 vCPU-hours."]}}